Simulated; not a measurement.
{"formula": "CsAgNpS3", "space_group": "Cmcm", "property": "phonon spectrum", "method": {"name": "harmonic phonons by finite displacements in r²SCAN+rVV10", "program": "The DFT code for the forces and phonopy 4.13 for the interpolation, with our own scripts for the force constants and sums", "known_error": "In our tests of r²SCAN on magnetic insulators, mostly with a U, the highest optical frequency at Γ, without any longitudinal shift, was typically 1% from the measured one and at worst 35% (17 crystals), and the entropy, which lacks the spins' part, up to 22% too low (4)."}, "notes": ["The force constants are from frozen waves at 6 distinct wavevectors, on a superlattice that is at least 8 Å across.", "The LO–TO splitting is from Born charges and ε∞ found by perturbation theory with PBEsol+U, on the crystal as relaxed in PBEsol+U, with a U of 4 eV on Np, so the longitudinal modes and the highest frequency are less sure than the rest.", "On a superlattice under 10 Å across the displacements may be off by 5% or more, since it has few of the long waves on which they rest.", "The sums over the modes are given whether or not the crystal survives to each temperature, and leave out anharmonicity, thermal expansion and the spins' part.", "An instability between the calculated wavevectors could be missed, as could a weak one to a uniform strain.", "The Debye temperature is that of a Debye spectrum with the same mean frequency, and can lie far from the usual one, which rests on the sound waves.", "The dispersion's lines are in the reciprocal axes of the conventional cell, and run from Γ up to the wave that doubles the primitive cell. A point with * is interpolated, which is least sure for the lowest branches, and can make a real mode imaginary. At ζ = 0 the longitudinal modes have their shift for that direction. On a superlattice under 10 Å across, a low mode with * can be off by half or more, as one was in our test of HfVGe.", "Wavevectors q are in the reciprocal axes of the conventional cell. After ≡ comes the shortest equivalent one.", "The vibrations are calculated without spin–orbit coupling, which can shift them with such heavy atoms.", "We haven't tested the vibrations of any compound of Np, Pu, Am or Cm against measurement.", "The remaining notes are on the crystal's structure and ground state.", "A partly filled 5f shell has several states in r²SCAN, and a calculation can end in one that is up to 0.1 eV per atom above the lowest, with another gap and another ranking of the magnetic orders.", "The ground state's moments on neptunium are the spins alone, without the orbital moments that spin–orbit coupling brings. The real moments on neptunium, and their order, may be quite different, or they may vanish.", "r²SCAN puts the filled 5f levels of neptunium too high and the empty ones too low, so the real gap may be much wider than r²SCAN's.", "r²SCAN+rVV10 can choose the wrong magnetic order, or give one to a crystal that really has none."], "caution": "The crystal's structure or ground state is in some doubt; see the notes after the results.", "structure": {"cell": {"a": 4.102, "b": 15.105, "c": 10.474}, "sites": [["Cs", "4c", 0, 0.2589, 0.25], ["Ag", "4c", 0, 0.5447, 0.25], ["Np", "4a", 0, 0, 0], ["S", "4c", 0, 0.9456, 0.25], ["S", "8f", 0, 0.383, 0.5382]], "relaxed_in": "r²SCAN+rVV10", "starting_structure": "a measured one from the Crystallography Open Database"}, "values": {"has_imaginary_modes": false, "highest_frequency_cm-1": 300, "optical_frequencies_at_gamma_cm-1": [45, 52, 54, 55, 59, 61, 61, 74, 75, 78, 83, 85, 94, 110, 118, 189, 192, 192, 194, 212, 216, 219, 235, 235, 237, 238, 239, 243, 270, 275, 282, 285, 299], "frequencies_at_zone_boundary_cm-1": {"q = (1, 0, 0) ≡ (0, 1, 0)": [27, 27, 44, 44, 48, 48, 49, 60, 62, 67, 71, 73, 75, 82, 83, 95, 111, 121, 188, 193, 193, 193, 211, 216, 218, 228, 237, 238, 242, 243, 248, 271, 283, 283, 288, 299], "q = (0, 0, 1/2)": [28, 28, 32, 32, 53, 53, 55, 55, 71, 71, 74, 74, 80, 80, 82, 82, 113, 113, 190, 190, 193, 193, 221, 221, 226, 226, 238, 238, 240, 240, 272, 272, 279, 279, 297, 297], "q = (1, 0, 1/2) ≡ (0, 1, 1/2)": [36, 36, 44, 44, 48, 48, 62, 62, 64, 64, 72, 72, 80, 80, 81, 81, 113, 113, 190, 190, 194, 194, 216, 216, 225, 225, 240, 240, 242, 242, 266, 266, 279, 279, 298, 298], "q = (1/2, 1/2, 1/2)": [48, 48, 56, 56, 64, 64, 68, 68, 76, 76, 87, 87, 91, 91, 104, 104, 123, 123, 202, 202, 204, 204, 219, 219, 221, 221, 236, 236, 248, 248, 270, 270, 279, 279, 282, 282], "q = (1/2, 1/2, 0)": [49, 49, 50, 56, 59, 67, 70, 71, 73, 76, 82, 88, 90, 91, 94, 120, 122, 124, 200, 203, 204, 209, 214, 216, 225, 225, 236, 238, 240, 259, 265, 269, 274, 276, 277, 294]}, "dispersion_cm-1": {"(ζ, 0, 0)": {"ζ = 0": [0, 0, 0, 45, 52, 55, 55, 59, 61, 61, 74, 75, 78, 83, 85, 95, 110, 118, 189, 192, 194, 212, 216, 219, 235, 235, 237, 238, 239, 242, 269, 270, 275, 283, 285, 299], "ζ = 1/2*": [49, 49, 52, 55, 59, 66, 68, 73, 74, 75, 81, 88, 90, 91, 94, 120, 121, 124, 199, 203, 204, 209, 213, 216, 225, 225, 236, 238, 241, 258, 266, 269, 274, 276, 277, 294], "ζ = 1": [27, 27, 44, 44, 48, 48, 49, 60, 62, 67, 71, 73, 75, 82, 83, 95, 111, 121, 188, 193, 193, 193, 211, 216, 218, 228, 237, 238, 242, 243, 248, 271, 283, 283, 288, 299]}, "(0, ζ, 0)": {"ζ = 0": [0, 0, 0, 45, 52, 54, 55, 59, 61, 61, 75, 75, 78, 83, 95, 96, 110, 118, 189, 192, 192, 194, 212, 216, 219, 235, 235, 237, 238, 243, 249, 275, 282, 283, 285, 299], "ζ = 1/2*": [18, 18, 28, 47, 47, 51, 56, 56, 59, 68, 73, 74, 76, 83, 90, 95, 111, 120, 188, 193, 193, 193, 211, 216, 218, 231, 236, 238, 241, 243, 249, 273, 283, 283, 287, 299], "ζ = 1": [27, 27, 44, 44, 48, 48, 49, 60, 62, 67, 71, 73, 75, 82, 83, 95, 111, 121, 188, 193, 193, 193, 211, 216, 218, 228, 237, 238, 242, 243, 248, 271, 283, 283, 288, 299]}, "(0, 0, ζ)": {"ζ = 0": [0, 0, 0, 45, 52, 54, 55, 59, 61, 63, 74, 75, 78, 83, 85, 95, 115, 118, 189, 192, 192, 194, 212, 219, 226, 235, 237, 238, 239, 243, 270, 275, 281, 283, 291, 299], "ζ = 1/4*": [14, 17, 33, 42, 42, 54, 57, 59, 61, 66, 73, 77, 79, 82, 83, 91, 114, 115, 189, 191, 193, 194, 215, 219, 225, 232, 237, 238, 238, 242, 269, 277, 278, 281, 294, 299], "ζ = 1/2": [28, 28, 32, 32, 53, 53, 55, 55, 71, 71, 74, 74, 80, 80, 82, 82, 113, 113, 190, 190, 193, 193, 221, 221, 226, 226, 238, 238, 240, 240, 272, 272, 279, 279, 297, 297]}}, "density_of_states": {"bin_width_cm-1": 20, "percent_of_modes": [0, 3, 13, 16, 10, 7, 1, 0, 0, 5, 11, 11, 7, 11, 5]}, "mean_frequency_cm-1": 157, "mean_frequency_by_element_cm-1": {"Cs": 61, "Ag": 98, "Np": 102, "S": 226}, "debye_temperature_of_the_mean_frequency_K": 300, "widest_gap_cm-1": 64, "branch_groups": [{"branches": 18, "range_cm-1": [0, 124], "kinetic_energy_percent": {"Cs": 33, "Ag": 29, "Np": 29}}, {"branches": 18, "range_cm-1": [188, 300], "kinetic_energy_percent": {"S": 92}}], "zero_point_energy_meV_per_atom": 29.1, "vibrational_free_energy_meV_per_atom": {"50 K": 28, "100 K": 22, "200 K": -1, "298 K": -35, "600 K": -182, "1000 K": -436}, "vibrational_entropy_J_per_K_mol_atoms": {"50 K": 6.2, "100 K": 15.1, "200 K": 28.5, "298 K": 37.6, "600 K": 54.5, "1000 K": 67.1}, "isochoric_heat_capacity_J_per_K_mol_atoms": {"50 K": 9.4, "100 K": 16.4, "200 K": 21.9, "298 K": 23.5, "600 K": 24.6, "1000 K": 24.8}, "isochoric_specific_heat_at_298_K_J_per_g_K": 0.245, "mean_on_site_force_constant_N_per_m": {"Cs": 31, "Ag": 84, "Np": 189, "S": 102}, "rms_displacement_along_one_axis_at_298_K_Å": {"Cs": 0.135, "Ag": 0.118, "Np": 0.084, "S": 0.101}, "rms_displacement_along_one_axis_at_0_K_Å": {"Cs": 0.047, "Ag": 0.045, "Np": 0.03, "S": 0.052}, "rms_displacement_by_axis_at_298_K_Å": {"Cs": {"a": 0.135, "b": 0.121, "c": 0.147}, "Ag": {"a": 0.112, "b": 0.143, "c": 0.094}, "Np": {"a": 0.074, "b": 0.102, "c": 0.073}, "S": {"a": 0.099, "b": 0.109, "c": 0.095}}}, "ground_state": {"method": "r²SCAN+rVV10", "program": "dft", "energy_above_hull_meV_per_atom": 0, "magnetic_order": "ferromagnetic", "kind_of_order_is_decided_in_this_method": false}, "notes_on_the_results": {"notes": ["The optical frequencies at Γ are without the shift of the longitudinal modes, which takes none above the highest.", "The zone's boundary is listed only where a wave doubles the cell. The softest mode there has 56% of its kinetic energy on Np, 22% on Ag and 18% on S, and moves the atoms mostly along c.", "The forces are those of its calculated ferromagnetic order at 0 K.", "The remaining notes are on the crystal's structure and ground state.", "The magnetic order is undecided, since the lowest states are too close to rank with confidence."]}, "run_times": {"this_property": ["r²SCAN+rVV10 single point, 29 runs (spin-polarised): from 10 min (12 atoms, 192 k-points) to 28 min (24 atoms, 96 k-points) on 16 vCPUs, summing to 10 h.", "r²SCAN+rVV10 single point, 26 runs (24 atoms, 96 k-points, spin-polarised): 18 to 32 min each on 32 vCPUs, summing to 10 h.", "r²SCAN+rVV10 single point, with its SCF unconverged, 11 runs (24 atoms, 96 k-points, spin-polarised): 28 to 37 min each on 16 vCPUs (AMD EPYC), summing to 5.9 h.", "PBEsol+U single point, 5 runs (12 atoms, spin-polarised): from 12 s (20 k-points, light settings) to 70 s (120 k-points) on 4 vCPUs (AMD EPYC), summing to 2.5 min.", "PBEsol+U search for the lowest filling of the orbitals, 2 runs (12 atoms, 10 k-points, spin-polarised, light settings): 14 s to 2.5 min each on 4 vCPUs (AMD EPYC).", "PBEsol+U relaxation (12 atoms, 48 k-points, spin-polarised, 7 steps): 66 s on 16 vCPUs (AMD EPYC).", "PBEsol+U single point with band energies, 2 runs (12 atoms, 120 k-points, spin-polarised): 17 s (bands at 27 k-points) and 19 s (bands at 52 k-points) on 16 vCPUs (AMD EPYC).", "PBEsol+U DFPT permittivity and Born charges with their ground state (12 atoms, 80 k-points, 288-point k-mesh for the field's response in a reduced basis, spin-polarised): 7.6 min on 16 vCPUs (AMD EPYC).", "phonopy, phonon spectrum and thermal properties from given force constants (12 atoms): 2 s on 4 vCPUs (AMD EPYC).", "phonopy, phonon density of states from given force constants (12 atoms): 2 s on 4 vCPUs (AMD EPYC).", "phonopy, phonon dispersion from given force constants (12 atoms): 1 s on 4 vCPUs (AMD EPYC).", "Together these used 583 vCPU-hours."]}}